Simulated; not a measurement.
{"step": "CH3CH2I* → CH2CH2I* + H*", "face": "Ru(0001)", "about": "Part of a network of reactions for the thermal atomic layer deposition of Ru on itself. The slab was cut from the crystal at rev-vdW-DF2's lattice (a = 2.711, c = 4.276 Å), and is 6.4 Å thick, with its lowest 50% of atoms held. In rev-vdW-DF2's tests of this slab with Cl, CO and an adatom, a finer k-mesh than the energies' moved an energy of adsorption by up to 0.01 eV (0.5%), a wider cell (where the site was the same) by 0.01 eV (0.6%), and more held layers by 0.07 eV (3.3%), where the percentages are of those energies' mean size.", "method": "Plane-wave PAW DFT in our DFT code. rev-vdW-DF2 made the structures and vibrations, from starts that learned potentials proposed, and r²SCAN+rVV10, optB88-vdW and RPBE are single points on those structures. optB88-vdW is close kin to rev-vdW-DF2, so their agreement shows little, and RPBE has no dispersion, so it binds large fragments too weakly. A star marks what is adsorbed. Each fragment is alone in its cell on a clean face, where a film that grows is crowded and rough. Energies are electronic, with no zero-point energy unless they say so. The slab is Ru64, with its lowest 32 atoms held, in a cell of 1.02 nm² by 25 Å, with a dipole correction. Its k-mesh is 2×2 shifted for structures and 3×3 shifted for energies, which are extrapolated from a Gaussian smearing of 0.2 eV. Each energy had a search for lower electronic states. rev-vdW-DF2's also tested for a magnet, and the other methods have spin only where it found one. Wavenumbers are with the slab held still, so by the reduced mass the stretch of a bond to one of its atoms is too low, by up to about half where that atom is much the lighter. Reactants and products are each at their lowest found, and apart, from runs that aren't among those timed here. Free molecules and solids were relaxed in rev-vdW-DF2 too, in cells and meshes of their own, and each method has one cutoff for them and the slab. Atoms count as bonded within 1.22 times the sum of their covalent radii plus 0.1 Å, and hollows of different stacking aren't told apart.", "search": "The learned potential PET-MAD began 18 scans and 40 guesses with the bonds half made, and refined the lowest, which it also tried at 24 other places. Another learned potential climbed from 32 copies of the lowest tops. DFT tried 2 of the lowest paths, and a lower one may exist. Moves between sites and conformers are taken to be faster than the step. One calculator jumped between all these structures, which is the likely cause of any warning on its trajectory's energy.", "known_errors": ["Against 15 barriers of small molecules on Ru, Rh, Ir and NiAl, derived from measurements (three are those of functionals that match molecular beams, one of them RPBE), the mean absolute error was 0.41 eV (46% of the mean size) in rev-vdW-DF2, 0.50 (55%) in r²SCAN+rVV10, 0.35 (39%) in optB88-vdW and 0.16 (18%) in RPBE. On average rev-vdW-DF2 put the 7 from the gas 0.56 eV (77%) too low, the 5 splittings on the surface 0.29 eV (31%) too low and the 3 recombinations 0.28 eV (22%) too high. In rev-vdW-DF2, 29 differences between them of over 0.2 eV (0.87 on average) were 58% off, and 86% had the right sign. So rev-vdW-DF2 missed our pass mark (0.2 eV and 25%, with differences under 50% off and 85% right in sign). RPBE met it. Trends between faces are barely tested. No measured case had a halogen, a precursor or a large ligand, or was on Mo or a silicide.", "A random 162 steps were searched again on PET-MAD alone, about three times as hard and from another seed. In rev-vdW-DF2 its top was over 0.1 eV lower (about 14% of a typical barrier) in 24, and that much higher in 11. Only 10 of the lower ones were converged saddles that lead to the products, and those were at most 0.5 eV lower.", "As a test of the program alone, VASP made r²SCAN+rVV10 single points on the same structures for 1099 steps of smaller fragments without spin. Its barriers differed from our DFT code's by a mean 0.004 eV (0.6% of their mean size), and by at most 0.03."], "outcome": "The top is a saddle that was converged on DFT's forces, with a negative curvature along its mode. DFT relaxations from its two sides gave the structures before and after it. Those could stop at 0.05 eV/Å, so either may be a shelf and no true minimum. The saddle's mode hardly changes the reacting C–H distance, so it's mainly another motion, such as a turn, a slide or an approach to the slab.", "top_above_the_reactants_eV": {"rev-vdW-DF2": 0.1, "r²SCAN+rVV10": 0.13, "optB88-vdW": 0.11, "RPBE": 0.17, "range": "0.07 eV, 55% of their mean size (0.03 eV without RPBE)"}, "top_above_the_free_molecule_eV": {"rev-vdW-DF2": -1.33, "r²SCAN+rVV10": -1.51, "optB88-vdW": -1.28, "RPBE": -0.28, "range": "1.23 eV, 112% of their mean size (0.23 eV without RPBE)", "signs": "agree"}, "rates": {"about": "By transition-state theory, at kT/h over the highest in free energy of the top and the two sides, with no tunnelling, diffusion or count of equivalent paths. Where two fragments meet, a constant is per site, and is to be multiplied by both coverages. The adsorbate's atoms vibrate harmonically on a rigid slab, with imaginary modes and those under 50 cm⁻¹ raised to that, which understates the entropy of what is loosely bound.", "°C": [200, 300, 400], "forward": {"rev-vdW-DF2_zero_point_change_to_the_top_eV": -0.09, "rev-vdW-DF2_prefactor_over_the_top_at_300_°C_per_s": "7.3e+12", "log10_rate_constant_per_s": {"rev-vdW-DF2": [12.6, 12.7, 12.8], "r²SCAN+rVV10": [12.3, 12.5, 12.6], "optB88-vdW": [12.5, 12.6, 12.7], "RPBE": [12.0, 12.2, 12.3], "range": [0.6, 0.5, 0.5], "range_without_RPBE": [0.3, 0.2, 0.2]}}, "from_the_gas": {"about": "Of an ideal gas that is trapped at every collision, and then either leaves or takes this step, on 15 sites a nm².", "collisions_per_site_and_s_at_10_Pa": [6500.0, 5900.0, 5400.0], "log10_chance_per_collision": {"rev-vdW-DF2": [0.0, 0.0, 0.0], "r²SCAN+rVV10": [0.0, 0.0, 0.0], "optB88-vdW": [0.0, 0.0, 0.0], "RPBE": [-0.3, -0.6, -0.9], "range": [0.3, 0.6, 0.9], "range_without_RPBE": [0.0, 0.0, 0.0]}}}, "in_rev-vdW-DF2": {"apart": {"CH3CH2I*": "I to 3 Ru", "H*": "H to 3 Ru"}, "along_the_path": {"before": {"eV_against_the_top_on_the_structures_mesh": -0.05, "parting_C1–H2_Å": 1.12, "bonded": "I to 3 Ru"}, "top": {"eV_against_the_top_on_the_structures_mesh": 0.0, "parting_C1–H2_Å": 1.17, "bonded": "I to 3 Ru"}, "after": {"eV_against_the_top_on_the_structures_mesh": -0.91, "parting_C1–H2_Å": 2.94, "bonded": "H to 3 Ru; I to 3 Ru"}}, "at_the_top": {"bonds_to_the_slab_Å": {"I8–Ru(s)": [2.72, 2.72, 2.85]}, "own_bonds_Å": {"C1–H2": 1.17, "C1–H3": 1.1, "C1–H4": 1.1, "C1–C5": 1.46, "C5–H6": 1.09, "C5–H7": 1.09, "C5–I8": 2.56}, "bader_charge_e": 0.02, "bader_charges_e": {"C1": 0.01, "H2": -0.02, "H3": 0.03, "H4": 0.04, "C5": -0.11, "H6": 0.04, "H7": 0.04, "I8": -0.01}, "work_function_eV": {"clean": 5.3, "with_it": 4.36}, "d_band_centre_of_the_bonded_atoms_when_clean_eV": -1.46, "largest_move_of_a_slab_atom_Å": 0.04, "wavenumbers_cm-1": "97i 51 55 61 75 95 123 216 282 624 822 856 943 1072 1147 1221 1316 1401 1435 2182 2969 3038 3045 3128", "structure_Å": "C1 0.00 0.00 3.16; H2 -0.29 -0.14 2.04; H3 0.93 0.58 3.15; H4 0.20 -1.04 3.46; C5 -1.08 0.63 3.92; H6 -1.80 -0.01 4.43; H7 -0.90 1.59 4.40; I8 -2.79 1.61 2.28; Ru(s) -2.89 0.09 0.02; Ru(s) -4.28 2.47 0.01; Ru(s) -1.53 2.46 0.02"}}, "notes": ["CH2CH2I* has no energy, as it relaxed to C2H4* + I*.", "Past the top further bonds part, to give C2H4* + H* + I*, so the path doesn't end at the equation's products, and any backward rate follows only from detailed balance.", "No barrier was sought between the gas and its adsorbed state."], "run_times": ["a search for a fragment's poses with the learned potential PET-MAD (72 atoms): 176 s on 16 vCPUs (AMD EPYC).", "a search for a step's saddles with the learned potential PET-MAD (72 atoms): 587 s on 16 vCPUs (AMD EPYC).", "rev-vdW-DF2 search for a saddle and its ends in our DFT code, with the learned potential PET-MAD choosing the steps (72 atoms): 1,572 s on 16 vCPUs (AMD EPYC).", "rev-vdW-DF2 relaxation of a slab in our DFT code (64 atoms): 29 s on 16 vCPUs (AMD EPYC).", "rev-vdW-DF2 single point on a slab in our DFT code, with a search for lower electronic states, 3 runs (64 to 72 atoms): 18 to 392 s each on 16 vCPUs (AMD EPYC).", "r²SCAN+rVV10 single point on a slab in our DFT code, with a search for lower electronic states, 2 runs (64 to 72 atoms): 115 to 201 s each on 16 vCPUs (AMD EPYC).", "optB88-vdW single point on a slab in our DFT code, with a search for lower electronic states, 2 runs (64 to 72 atoms): 35 to 83 s each on 16 vCPUs (AMD EPYC).", "RPBE single point on a slab in our DFT code, with a search for lower electronic states, 2 runs (64 to 72 atoms): 31 to 48 s each on 16 vCPUs (AMD EPYC).", "searches for saddles and their ends with a learned potential, and not DFT (72 atoms): 11 s on one shared H100.", "rev-vdW-DF2 force constants of an adsorbate by finite differences in our DFT code, 2 runs (72 atoms): 370 to 488 s each on 16 vCPUs (AMD EPYC)."]}